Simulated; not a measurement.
{"formula": "Rb2Hg(CN)4", "space_group": "Fd-3m", "property": "spin–orbit splittings at the band edges", "method": {"name": "r²SCAN with spin–orbit coupling", "program": "dft", "known_error": "In our tests on 11 semiconductors with no atom heavier than tellurium, r²SCAN's split-off energies were typically 5% under the measured ones (in Carrier and Wei, arXiv:cond-mat/0403409), while its gaps are usually too narrow, and its spin splittings have had only one test against measurement (Sakano et al., arXiv:1205.3005)."}, "notes": ["The bands, and so the gap, were made self-consistent with spin–orbit coupling, with no atom moved.", "The crystal has an inversion, which with time reversal keeps every level twofold, so no band's spins are split.", "The remaining notes are on the crystal's structure and ground state.", "The gap in r²SCAN+rVV10 is typically 20 to 30% too narrow, by our tests."], "caution": "The crystal's structure or ground state is in some doubt; see the notes after the results.", "values": {"r²SCAN_gap_without_the_coupling_eV": 6.38, "r²SCAN_gap_with_the_coupling_eV": 6.35, "valence_top_at": "X", "conduction_bottom_at": "Γ", "valence_spin_splitting_meV": 0, "valence_spin_splitting_coefficient_α_eV_Å": 0, "conduction_spin_splitting_meV": 0, "conduction_spin_splitting_coefficient_α_eV_Å": 0}, "structure": {"origin_choice": 2, "cell": {"a": 13.108}, "sites": [["Rb", "16c", 0, 0, 0], ["Hg", "8b", 0.375, 0.375, 0.375], ["C", "32e", 0.2785, 0.2785, 0.2785], ["N", "32e", 0.2274, 0.2274, 0.2274]], "relaxed_in": "r²SCAN+rVV10", "starting_structure": "a calculated one from the Materials Cloud three-dimensional crystals database, as copied in the data set Massive Atomic Diversity"}, "ground_state": {"method": "r²SCAN+rVV10", "program": "dft", "energy_above_hull_meV_per_atom": 289, "magnetic_order": "none"}, "notes_on_the_results": {"notes": ["Without the coupling, the conduction edge at Γ is a threefold level. With it, the second pair of levels there lies under 1 meV higher than the first, and the third 13 meV higher. The closest fit to one threefold level has a split-off energy of 13 meV, with the reverse of the coupling's sign in p orbitals. That doesn't count as a value, since without the coupling another level lies only 151 meV beyond it, and may be among those pairs.", "Without the coupling, the valence edge isn't a threefold level that lies clear of the other bands, so it gets no split-off energy.", "The remaining notes are on the crystal's structure and ground state.", "Another structure of this formula, one from the Materials Project in space group R-3c, lies 5 meV per atom below the crystal."]}, "run_times": {"this_property": ["r²SCAN single point, 2 runs (22 atoms): 8 s (16 k-points) and 13 s (4×4×4 k-mesh) on 4 vCPUs (AMD EPYC).", "r²SCAN single point with band energies, 2 runs (22 atoms, 16 k-points): 7 s (bands at 22 k-points) and 7 s (bands at 18 k-points) on 16 vCPUs (AMD EPYC).", "r²SCAN single point with band energies (22 atoms, 16 k-points, bands at 6 k-points): 11 s on 4 vCPUs (AMD EPYC).", "r²SCAN+SOC single point with band energies (22 atoms, 16 k-points, with a search for the band edges over many further k-points): 12 s on 16 vCPUs (AMD EPYC).", "Together these used 9.1 vCPU-minutes."]}}